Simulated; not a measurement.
{"formula": "ZnTe", "space_group": "F-43m", "property": "the electronic permittivity and Born charges in a chosen functional, on the same structure", "method": {"name": "the electrons' response, starting from the crystal as relaxed in r²SCAN+rVV10", "program": "our DFT code", "settings": {"functional": "pbesol"}, "run_in": "PBEsol", "as_run": ["Our DFT code calculated the response to a field by perturbation theory in PBEsol, on the structure from r²SCAN+rVV10."], "by_quantity": ["birefringence: PBEsol, on the structure from r²SCAN+rVV10, of the electrons alone, at long wavelengths; in size", "electronic permittivity: PBEsol, on the structure from r²SCAN+rVV10", "refractive index: PBEsol, on the structure from r²SCAN+rVV10, of the electrons alone, at long wavelengths"], "in_general": "Perturbation theory in the chosen functional, with no U, gives the electrons' response to a uniform field, with local fields and exchange and correlation. The structure and magnetic order stay the ground state's, so a difference between functionals is the electrons' alone. Against about 20 crystals' measurements, the mean permittivity in PBEsol was typically 10% high, in r²SCAN 4% high and in HSE06 2% off, more at narrow gaps. Our DFT code, or in a repeat VASP, gives the permittivity and the Born charges, and our own scripts impose the crystal's symmetry and the charges' sum rule, and take square roots for the indices."}, "notes": ["Our DFT code calculated the response to a field by perturbation theory in PBEsol, on the structure from r²SCAN+rVV10."], "values": {"electronic_permittivity_in_PBEsol": 9.1, "refractive_index_in_PBEsol": 3.016, "birefringence_in_PBEsol": 0}, "structure": {"cell": {"a": 6.082}, "sites": [["Zn", "4a", 0, 0, 0], ["Te", "4c", 0.25, 0.25, 0.25]], "relaxed_in": "r²SCAN+rVV10", "starting_structure": "a measured one from the Crystallography Open Database"}, "notes_on_the_results": {"notes": ["Electronic permittivity ε∞, with the ions held: 9.10. Well below the gap and above the vibrations, the mean gives a refractive index of 3.016.", "Born charges in e, as means over directions: Zn +1.99, Te −1.99."]}, "run_times": {"this_calculation": ["Our DFT code, PBEsol single point (2 atoms, 7×7×7 k-mesh): 3 s on 4 vCPUs (Intel Xeon).", "Our DFT code, PBEsol DFPT permittivity and Born charges with their ground state (2 atoms, 7×7×7 k-mesh, 10×10×10 non-uniform k-mesh for the field's response in a reduced basis): 12 s on 4 vCPUs (Intel Xeon).", "Together these used 60 vCPU-seconds."]}}